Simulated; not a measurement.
{"step": "CH3C(CH)NC(CH2)NC(CH2)CH3* → CH3C(CH)NC(CH2)NC(CH2)CH2* + H*", "face": "η₂-CuAl(001)", "about": "Part of a network of reactions for the thermal atomic layer deposition of CuAl on itself. The slab was cut from the crystal at rev-vdW-DF2's lattice (a = 12.064, b = 4.085, c = 6.914 Å), and is 11.3 Å thick, with its lowest 70% of atoms held and Al and Cu outermost. That cell is monoclinic, with β = 124.9°. In rev-vdW-DF2 it had the lowest surface energy of 43 endings of 6 low-index faces that aren't polar, each in its smallest cell, at chemical potentials midway between those of the film's equilibria with its two neighbouring solids. In rev-vdW-DF2's tests of this slab with Cl, CO and an adatom, a finer k-mesh than the energies' moved an energy of adsorption by up to 0.02 eV (1.6%), a wider cell (where the site was the same) by 0.01 eV (1.1%), and more held layers by 0.05 eV (3.6%), where the percentages are of those energies' mean size. The film is taken to be this form of the crystal, though it may grow in another, or be amorphous.", "method": "Plane-wave PAW DFT in our DFT code. rev-vdW-DF2 made the structures and vibrations, from starts that learned potentials proposed, and r²SCAN+rVV10, optB88-vdW and RPBE are single points on those structures. optB88-vdW is close kin to rev-vdW-DF2, so their agreement shows little, and RPBE has no dispersion, so it binds large fragments too weakly. A star marks what is adsorbed. Each fragment is alone in its cell on a clean face, where a film that grows is crowded and rough. Energies are electronic, with no zero-point energy unless they say so. The slab is Al72Cu66, with its lowest 96 atoms held, in a cell of 1.48 nm² by 30 Å, with a dipole correction. Its k-mesh is 2×2 shifted for structures and 3×3 shifted for energies, which are extrapolated from a Gaussian smearing of 0.2 eV. Each energy had a search for lower electronic states. rev-vdW-DF2's also tested for a magnet, and the other methods have spin only where it found one. Wavenumbers are with the slab held still, so by the reduced mass the stretch of a bond to one of its atoms is too low, by up to about half where that atom is much the lighter. Reactants and products are each at their lowest found, and apart, from runs that aren't among those timed here. Atoms count as bonded within 1.22 times the sum of their covalent radii plus 0.1 Å, and hollows of different stacking aren't told apart.", "search": "The learned potential PET-MAD began 18 scans and 40 guesses with the bonds half made, and refined the lowest, which it also tried at 24 other places. Another learned potential climbed from 32 copies of the lowest tops. DFT tried 4 of the lowest paths, and a lower one may exist. Moves between sites and conformers are taken to be faster than the step. One calculator jumped between all these structures, which is the likely cause of any warning on its trajectory's energy.", "known_errors": ["Against 15 barriers of small molecules on Ru, Rh, Ir and NiAl, derived from measurements (three are those of functionals that match molecular beams, one of them RPBE), the mean absolute error was 0.41 eV (46% of the mean size) in rev-vdW-DF2, 0.50 (55%) in r²SCAN+rVV10, 0.35 (39%) in optB88-vdW and 0.16 (18%) in RPBE. On average rev-vdW-DF2 put the 7 from the gas 0.56 eV (77%) too low, the 5 splittings on the surface 0.29 eV (31%) too low and the 3 recombinations 0.28 eV (22%) too high. In rev-vdW-DF2, 29 differences between them of over 0.2 eV (0.87 on average) were 58% off, and 86% had the right sign. So rev-vdW-DF2 missed our pass mark (0.2 eV and 25%, with differences under 50% off and 85% right in sign). RPBE met it. Trends between faces are barely tested. No measured case had a halogen, a precursor or a large ligand, or was on Mo or a silicide.", "A random 162 steps were searched again on PET-MAD alone, about three times as hard and from another seed. In rev-vdW-DF2 its top was over 0.1 eV lower (about 14% of a typical barrier) in 24, and that much higher in 11. Only 10 of the lower ones were converged saddles that lead to the products, and those were at most 0.5 eV lower.", "As a test of the program alone, VASP made r²SCAN+rVV10 single points on the same structures for 1099 steps of smaller fragments without spin. Its barriers differed from our DFT code's by a mean 0.004 eV (0.6% of their mean size), and by at most 0.03."], "outcome": "The top is a saddle that was converged on DFT's forces, with a negative curvature along its mode. DFT relaxations from its two sides gave the structures before and after it. Those could stop at 0.05 eV/Å, so either may be a shelf and no true minimum.", "top_above_the_reactants_eV": {"rev-vdW-DF2": 1.04, "r²SCAN+rVV10": 1.09, "optB88-vdW": 1.05, "RPBE": 1.22, "range": "0.18 eV, 16% of their mean size (0.05 eV without RPBE)"}, "reaction_energy_eV": {"rev-vdW-DF2": 0.54, "r²SCAN+rVV10": 0.61, "optB88-vdW": 0.48, "RPBE": 0.7, "range": "0.22 eV, 38% of their mean size (0.13 eV without RPBE)", "signs": "agree"}, "rates": {"about": "By transition-state theory, at kT/h over the highest in free energy of the top and the two sides, with no tunnelling, diffusion or count of equivalent paths. Where two fragments meet, a constant is per site, and is to be multiplied by both coverages. The adsorbate's atoms vibrate harmonically on a rigid slab, with imaginary modes and those under 50 cm⁻¹ raised to that, which understates the entropy of what is loosely bound.", "°C": [200, 300, 400], "forward": {"rev-vdW-DF2_zero_point_change_to_the_top_eV": -0.17, "rev-vdW-DF2_prefactor_over_the_top_at_300_°C_per_s": "1.6e+12", "log10_rate_constant_per_s": {"rev-vdW-DF2": [3.0, 4.6, 5.8], "r²SCAN+rVV10": [2.5, 4.2, 5.4], "optB88-vdW": [2.8, 4.5, 5.7], "RPBE": [1.1, 3.0, 4.5], "range": [1.9, 1.6, 1.3], "range_without_RPBE": [0.5, 0.4, 0.4]}}, "backward": {"rev-vdW-DF2_zero_point_change_to_the_top_eV": -0.04, "rev-vdW-DF2_prefactor_over_the_top_at_300_°C_per_s": "5.9e+12", "log10_rate_constant_per_s": {"rev-vdW-DF2": [7.9, 8.8, 9.4], "r²SCAN+rVV10": [8.1, 8.9, 9.5], "optB88-vdW": [7.1, 8.2, 8.9], "RPBE": [7.7, 8.6, 9.2], "range": [1.0, 0.7, 0.6], "range_without_RPBE": [1.0, 0.7, 0.6]}}}, "in_rev-vdW-DF2": {"apart": {"CH3C(CH)NC(CH2)NC(CH2)CH3*": "C to 1 Al and 1 Cu; N to 1 Al (×2); C to 1 Al", "CH3C(CH)NC(CH2)NC(CH2)CH2*": "C to 1 Al and 1 Cu; N to 1 Al (×2); C to 1 Al; C to 1 Cu", "H*": "H to 1 Al"}, "along_the_path": {"before": {"eV_against_the_top_on_the_structures_mesh": -1.03, "parting_C18–H19_Å": 1.11, "bonded": "C to 1 Al and 1 Cu; N to 1 Al (×2); C to 1 Al"}, "top": {"eV_against_the_top_on_the_structures_mesh": 0.0, "parting_C18–H19_Å": 1.95, "bonded": "C to 1 Al and 1 Cu; N to 1 Al (×2); C to 1 Al; H to 1 Cu"}, "after": {"eV_against_the_top_on_the_structures_mesh": -0.06, "parting_C18–H19_Å": 2.6, "bonded": "C to 1 Al and 1 Cu; N to 1 Al (×2); C to 1 Al; H to 1 Al and 1 Cu"}}, "at_the_top": {"bonds_to_the_slab_Å": {"C1–Cu(s)": [2.05], "C1–Al(s)": [2.08], "N8–Al(s)": [1.94], "N13–Al(s)": [1.95], "C15–Al(s)": [2.06], "H19–Cu(s)": [1.61]}, "own_bonds_Å": {"C1–C3": 1.41, "C3–C4": 1.51, "C3–N8": 1.36, "N8–C9": 1.41, "C9–C10": 1.36, "C9–N13": 1.42, "N13–C14": 1.39, "C14–C15": 1.47, "C14–C18": 1.38}, "bader_charge_e": -2.66, "bader_charges_e": {"C1": -0.73, "C3": 0.44, "C4": 0.02, "N8": -1.38, "C9": 0.67, "C10": -0.08, "N13": -1.38, "C14": 0.41, "C15": -0.57, "C18": -0.08}, "work_function_eV": {"clean": 4.1, "with_it": 3.84}, "d_band_centre_of_the_bonded_atoms_when_clean_eV": -3.42, "largest_move_of_a_slab_atom_Å": 0.48, "wavenumbers_cm-1": "244i 77 109 127 143 164 201 228 259 283 293 314 332 372 391 431 470 533 554 580 606 639 649 668 676 701 705 751 754 802 872 907 947 976 992 999 1011 1021 1065 1132 1173 1229 1302 1329 1344 1355 1369 1381 1416 1424 1441 1513 1552 2948 2948 2960 3002 3015 3035 3070 3083 3159 3175", "structure_Å": "C1 0.00 0.00 1.67; H2 0.70 -0.45 2.39; C3 -1.12 0.55 2.33; C4 -1.41 0.12 3.75; H5 -0.46 -0.08 4.26; H6 -1.98 0.87 4.31; H7 -1.99 -0.82 3.77; N8 -1.90 1.50 1.74; C9 -3.18 1.89 2.17; C10 -4.13 1.03 2.63; H11 -3.92 -0.03 2.78; H12 -5.10 1.41 2.95; N13 -3.56 3.23 1.85; C14 -2.89 4.28 2.45; C15 -3.33 5.64 2.10; H16 -4.43 5.72 2.02; H17 -2.95 6.38 2.81; C18 -1.72 4.13 3.18; H19 -0.85 4.15 1.43; H20 -1.33 3.16 3.47; H21 -1.27 5.00 3.64; Cu(s) 0.82 0.91 0.03; Al(s) 0.02 -1.46 0.19; Al(s) -1.25 2.36 0.13; Al(s) -4.63 3.33 0.23; Al(s) -2.61 6.18 0.25; Cu(s) -0.48 4.71 -0.03"}}, "notes": ["Whatever has over nine atoms other than H is in a wider cell than the rest. Each energy is taken against its own cell's clean slab."], "run_times": ["a search for a fragment's poses with the learned potential PET-MAD (159 atoms): 1,225 s on 16 vCPUs (AMD EPYC).", "a search for a step's saddles with the learned potential PET-MAD (159 atoms): 1,651 s on 16 vCPUs (AMD EPYC).", "rev-vdW-DF2 search for a saddle and its ends in our DFT code, with the learned potential PET-MAD choosing the steps, 2 runs (159 atoms): 680 to 2,812 s each on 16 vCPUs (AMD EPYC, Intel Xeon).", "rev-vdW-DF2 relaxation of a slab in our DFT code (138 atoms): 83 s on 16 vCPUs (AMD EPYC).", "rev-vdW-DF2 single point on a slab in our DFT code, with a search for lower electronic states, 3 runs (138 to 159 atoms): 58 to 1,492 s each on 16 vCPUs (AMD EPYC, Intel Xeon).", "r²SCAN+rVV10 single point on a slab in our DFT code, with a search for lower electronic states, 2 runs (138 to 159 atoms): 311 to 1,097 s each on 16 vCPUs (AMD EPYC, Intel Xeon).", "optB88-vdW single point on a slab in our DFT code, with a search for lower electronic states, 2 runs (138 to 159 atoms): 238 to 321 s each on 16 vCPUs (Intel Xeon).", "RPBE single point on a slab in our DFT code, with a search for lower electronic states, 2 runs (138 to 159 atoms): 166 to 181 s each on 16 vCPUs (Intel Xeon).", "searches for saddles and their ends with a learned potential, and not DFT (159 atoms): 25 s on one shared H100.", "rev-vdW-DF2 force constants of an adsorbate by finite differences in our DFT code, 4 runs (159 atoms): 898 to 4,279 s each on 16 vCPUs (AMD EPYC, Intel Xeon)."]}